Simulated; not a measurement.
{"series": "A free film of wurtzite (P6₃mc) ZnO with (10-10) faces, 6 layers of cations thick, bare", "what_changes": "the strain", "about": "These values are gathered from the members' own records, and the series may have further members that aren't given here. A pair of members is compared in the methods that have both. The methods disagree on it if two put it in opposite orders, each by more than any stated margin, and it's otherwise too close to tell if one is within that margin. Signs are counted likewise. A percentage is null where the mean size is within the margin. Agreement between methods doesn't show that they're right.", "quantities": [{"quantity": "the mean surface energy of its two faces, in J/m²", "methods_and_checks": ["Single points, in VASP unless another code is named, on r²SCAN+rVV10 structures that the learned potential PET-MAD searched, at 0 K with static nuclei. One-shot HSE06 is HSE06's energy and levels on r²SCAN+rVV10's orbitals, without self-consistency. r²SCAN+rVV10's bare surface energies, as means over Wulff shapes, against 17 measured on oxides, nearly all by calorimetry on powders: 28% off on average (our mark is 25%), and 7 are too large in size; the changes between them are 79% off (mark 50%), and 37 of 49 go the right way. This missed our marks. The measurements disagree too: monoclinic ZrO2 has 3.45 J/m² by its heat of solution (Radha et al., 2009), and 1.93 by that of adsorbing water (Drazin and Castro, 2015). r²SCAN+rVV10's shifts of the outer atoms, against 18 from diffraction on TiO2, Al2O3, MgO and ZnO: 64% off on average (our mark is 40%), and 12 are too large in size; 16 of 18 have the right sign. This missed our marks. A search with twice the effort, from another seed, found a lower form, by over 0.02 J/m², in 0 of 40 bare films that keep their phase. The largest gain was 0.00 J/m², or 0% of their mean surface energy. The records give the forms so found, but a film with no such start may have missed as much."], "members": [{"member": "at -2% biaxial strain", "r²SCAN+rVV10": 1.403, "r²SCAN": 1.223, "PBEsol": 1.099, "LDA": 1.241, "one-shot HSE06": 1.114}, {"member": "at its crystal's own lattice", "r²SCAN+rVV10": 1.292, "r²SCAN": 1.117, "PBEsol": 1.0, "LDA": 1.134, "one-shot HSE06": 1.009}, {"member": "at +2% biaxial strain", "r²SCAN+rVV10": 1.191, "r²SCAN": 1.021, "PBEsol": 0.911, "LDA": 1.036, "one-shot HSE06": 0.914}, {"member": "with its lattice free", "r²SCAN+rVV10": 1.28, "r²SCAN": 1.097, "PBEsol": 0.984, "LDA": 1.146, "one-shot HSE06": 0.986}], "agreement": {"margin": 0.02, "all methods": {"on_each_member's_sign": {"agree": 4, "disagree": 0}, "on_each_pair's_order": {"agree": 5, "disagree": 0, "too_close_to_tell": 1}}, "r²SCAN against r²SCAN+rVV10": {"on_each_member's_sign": {"agree": 4, "disagree": 0}, "on_each_pair's_order": {"agree": 5, "disagree": 0, "too_close_to_tell": 1}, "mean_difference": -0.177, "mean_absolute_difference_as_percent_of_the_mean_size": 13.7, "mean_absolute_difference_in_changes_between_members_as_percent_of_their_mean_size": 6.8}, "PBEsol against r²SCAN+rVV10": {"on_each_member's_sign": {"agree": 4, "disagree": 0}, "on_each_pair's_order": {"agree": 5, "disagree": 0, "too_close_to_tell": 1}, "mean_difference": -0.293, "mean_absolute_difference_as_percent_of_the_mean_size": 22.7, "mean_absolute_difference_in_changes_between_members_as_percent_of_their_mean_size": 11.7}, "LDA against r²SCAN+rVV10": {"on_each_member's_sign": {"agree": 4, "disagree": 0}, "on_each_pair's_order": {"agree": 5, "disagree": 0, "too_close_to_tell": 1}, "mean_difference": -0.152, "mean_absolute_difference_as_percent_of_the_mean_size": 11.8, "mean_absolute_difference_in_changes_between_members_as_percent_of_their_mean_size": 13.4}, "one-shot HSE06 against r²SCAN+rVV10": {"on_each_member's_sign": {"agree": 4, "disagree": 0}, "on_each_pair's_order": {"agree": 5, "disagree": 0, "too_close_to_tell": 1}, "mean_difference": -0.286, "mean_absolute_difference_as_percent_of_the_mean_size": 22.1, "mean_absolute_difference_in_changes_between_members_as_percent_of_their_mean_size": 8.8}}}, {"quantity": "the film's energy over the compound's usual crystal, in meV per cation", "methods_and_checks": ["Single points, in VASP unless another code is named, on r²SCAN+rVV10 structures that the learned potential PET-MAD searched, at 0 K with static nuclei. One-shot HSE06 is HSE06's energy and levels on r²SCAN+rVV10's orbitals, without self-consistency. r²SCAN+rVV10's bare surface energies, as means over Wulff shapes, against 17 measured on oxides, nearly all by calorimetry on powders: 28% off on average (our mark is 25%), and 7 are too large in size; the changes between them are 79% off (mark 50%), and 37 of 49 go the right way. This missed our marks. The measurements disagree too: monoclinic ZrO2 has 3.45 J/m² by its heat of solution (Radha et al., 2009), and 1.93 by that of adsorbing water (Drazin and Castro, 2015). r²SCAN+rVV10's shifts of the outer atoms, against 18 from diffraction on TiO2, Al2O3, MgO and ZnO: 64% off on average (our mark is 40%), and 12 are too large in size; 16 of 18 have the right sign. This missed our marks. A search with twice the effort, from another seed, found a lower form, by over 0.02 J/m², in 0 of 40 bare films that keep their phase. The largest gain was 0.00 J/m², or 0% of their mean surface energy. The records give the forms so found, but a film with no such start may have missed as much."], "members": [{"member": "at -2% biaxial strain", "r²SCAN+rVV10": 245.9, "r²SCAN": 219.2, "PBEsol": 196.8, "LDA": 209.0, "one-shot HSE06": 205.0}, {"member": "at its crystal's own lattice", "r²SCAN+rVV10": 225.9, "r²SCAN": 195.3, "PBEsol": 174.7, "LDA": 198.1, "one-shot HSE06": 176.3}, {"member": "at +2% biaxial strain", "r²SCAN+rVV10": 227.7, "r²SCAN": 193.8, "PBEsol": 174.6, "LDA": 210.7, "one-shot HSE06": 172.9}, {"member": "with its lattice free", "r²SCAN+rVV10": 223.7, "r²SCAN": 191.8, "PBEsol": 172.0, "LDA": 200.3, "one-shot HSE06": 172.3}], "agreement": {"margin": 3.0, "all methods": {"on_each_member's_sign": {"agree": 4, "disagree": 0}, "on_each_pair's_order": {"agree": 2, "disagree": 1, "too_close_to_tell": 3}}, "r²SCAN against r²SCAN+rVV10": {"on_each_member's_sign": {"agree": 4, "disagree": 0}, "on_each_pair's_order": {"agree": 3, "disagree": 0, "too_close_to_tell": 3}, "mean_difference": -30.8, "mean_absolute_difference_as_percent_of_the_mean_size": 13.3, "mean_absolute_difference_in_changes_between_members_as_percent_of_their_mean_size": 33.5}, "PBEsol against r²SCAN+rVV10": {"on_each_member's_sign": {"agree": 4, "disagree": 0}, "on_each_pair's_order": {"agree": 3, "disagree": 0, "too_close_to_tell": 3}, "mean_difference": -51.3, "mean_absolute_difference_as_percent_of_the_mean_size": 22.2, "mean_absolute_difference_in_changes_between_members_as_percent_of_their_mean_size": 18.3}, "LDA against r²SCAN+rVV10": {"on_each_member's_sign": {"agree": 4, "disagree": 0}, "on_each_pair's_order": {"agree": 3, "disagree": 0, "too_close_to_tell": 3}, "mean_difference": -26.3, "mean_absolute_difference_as_percent_of_the_mean_size": 11.4, "mean_absolute_difference_in_changes_between_members_as_percent_of_their_mean_size": 93.7}, "one-shot HSE06 against r²SCAN+rVV10": {"on_each_member's_sign": {"agree": 4, "disagree": 0}, "on_each_pair's_order": {"agree": 3, "disagree": 0, "too_close_to_tell": 3}, "mean_difference": -49.2, "mean_absolute_difference_as_percent_of_the_mean_size": 21.3, "mean_absolute_difference_in_changes_between_members_as_percent_of_their_mean_size": 63.6}}}, {"quantity": "the film's gap, in eV", "methods_and_checks": ["Single points, in VASP unless another code is named, on r²SCAN+rVV10 structures that the learned potential PET-MAD searched, at 0 K with static nuclei. One-shot HSE06 is HSE06's energy and levels on r²SCAN+rVV10's orbitals, without self-consistency. The crystals' ionisation energies in HSE06, one-shot or self-consistent, against 9 from photoemission on oxides and GaN: 7% off on average (our mark is 10%), and 3 are too large in size; the changes between them are 71% off (mark 50%), and 24 of 27 go the right way. This missed our marks. A search with twice the effort, from another seed, found a lower form, by over 0.02 J/m², in 0 of 40 bare films that keep their phase. The largest gain was 0.00 J/m², or 0% of their mean surface energy. The records give the forms so found, but a film with no such start may have missed as much. One-shot gaps are wider than self-consistent ones by 10% in TiO2, 32% in CeO2, and within 5% of them in our other compounds that had both."], "members": [{"member": "at -2% biaxial strain", "r²SCAN+rVV10": 1.04, "one-shot HSE06": 2.4}, {"member": "at its crystal's own lattice", "r²SCAN+rVV10": 1.1, "one-shot HSE06": 2.45}, {"member": "at +2% biaxial strain", "r²SCAN+rVV10": 1.17, "one-shot HSE06": 2.5}, {"member": "with its lattice free", "r²SCAN+rVV10": 1.16, "one-shot HSE06": 2.5}], "agreement": {"margin": 0.05, "one-shot HSE06 against r²SCAN+rVV10": {"on_each_member's_sign": {"agree": 4, "disagree": 0}, "on_each_pair's_order": {"agree": 2, "disagree": 0, "too_close_to_tell": 4}, "mean_difference": 1.34, "mean_absolute_difference_as_percent_of_the_mean_size": 120.4, "mean_absolute_difference_in_changes_between_members_as_percent_of_their_mean_size": 22.2}}}, {"quantity": "the crystal's ionisation energy through the film's faces, as their mean, in eV", "methods_and_checks": ["Single points, in VASP unless another code is named, on r²SCAN+rVV10 structures that the learned potential PET-MAD searched, at 0 K with static nuclei. One-shot HSE06 is HSE06's energy and levels on r²SCAN+rVV10's orbitals, without self-consistency. The crystals' ionisation energies in HSE06, one-shot or self-consistent, against 9 from photoemission on oxides and GaN: 7% off on average (our mark is 10%), and 3 are too large in size; the changes between them are 71% off (mark 50%), and 24 of 27 go the right way. This missed our marks. A search with twice the effort, from another seed, found a lower form, by over 0.02 J/m², in 0 of 40 bare films that keep their phase. The largest gain was 0.00 J/m², or 0% of their mean surface energy. The records give the forms so found, but a film with no such start may have missed as much. One-shot gaps are wider than self-consistent ones by 10% in TiO2, 32% in CeO2, and within 5% of them in our other compounds that had both."], "members": [{"member": "at -2% biaxial strain", "r²SCAN+rVV10": 6.27, "one-shot HSE06": 7.33}, {"member": "at its crystal's own lattice", "r²SCAN+rVV10": 6.26, "one-shot HSE06": 7.32}, {"member": "at +2% biaxial strain", "r²SCAN+rVV10": 6.14, "one-shot HSE06": 7.18}, {"member": "with its lattice free", "r²SCAN+rVV10": 6.23, "one-shot HSE06": 7.29}], "agreement": {"margin": 0.05, "one-shot HSE06 against r²SCAN+rVV10": {"on_each_member's_sign": {"agree": 4, "disagree": 0}, "on_each_pair's_order": {"agree": 3, "disagree": 0, "too_close_to_tell": 3}, "mean_difference": 1.06, "mean_absolute_difference_as_percent_of_the_mean_size": 16.9, "mean_absolute_difference_in_changes_between_members_as_percent_of_their_mean_size": 14.3}}}, {"quantity": "the mean surface stress, in N/m", "methods_and_checks": ["Single points, in VASP unless another code is named, on r²SCAN+rVV10 structures that the learned potential PET-MAD searched, at 0 K with static nuclei. One-shot HSE06 is HSE06's energy and levels on r²SCAN+rVV10's orbitals, without self-consistency. It hasn't been checked against measurements. A search with twice the effort, from another seed, found a lower form, by over 0.02 J/m², in 0 of 40 bare films that keep their phase. The largest gain was 0.00 J/m², or 0% of their mean surface energy. The records give the forms so found, but a film with no such start may have missed as much."], "members": [{"member": "at -2% biaxial strain", "r²SCAN+rVV10": -1.44}, {"member": "at its crystal's own lattice", "r²SCAN+rVV10": -1.33}, {"member": "at +2% biaxial strain", "r²SCAN+rVV10": -1.24}]}, {"quantity": "the polar shift in the film's middle, as a percentage of the crystal's", "methods_and_checks": ["Single points, in VASP unless another code is named, on r²SCAN+rVV10 structures that the learned potential PET-MAD searched, at 0 K with static nuclei. One-shot HSE06 is HSE06's energy and levels on r²SCAN+rVV10's orbitals, without self-consistency. It hasn't been checked against measurements. A search with twice the effort, from another seed, found a lower form, by over 0.02 J/m², in 0 of 40 bare films that keep their phase. The largest gain was 0.00 J/m², or 0% of their mean surface energy. The records give the forms so found, but a film with no such start may have missed as much."], "members": [{"member": "at -2% biaxial strain", "r²SCAN+rVV10": 100.0}, {"member": "at its crystal's own lattice", "r²SCAN+rVV10": 100.0}, {"member": "at +2% biaxial strain", "r²SCAN+rVV10": 100.0}, {"member": "with its lattice free", "r²SCAN+rVV10": 101.0}]}]}